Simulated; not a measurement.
{"series": "Core levels after a step on bare W(110): AlMe₃ monomer loses one Me after another, the first as it arrives from the gas", "what_changes": "the number of ligands already lost", "about": "These values are gathered from the members' own records, and the series may have further members that aren't given here. A pair of members is compared in the methods that have both. The methods disagree on it if two put it in opposite orders, each by more than any stated margin, and it's otherwise too close to tell if one is within that margin. Signs are counted likewise. A percentage is null where the mean size is within the margin. Agreement between methods doesn't show that they're right.", "quantities": [{"quantity": "Al 2p3/2 binding energy from the Fermi level, in eV", "methods_and_checks": ["Plane-wave PAW DFT in VASP 6.6.1, as the difference of total energies with and without a core hole, corrected on a surface for the hole's periodic images. Each functional takes the same structure, which r²SCAN+rVV10 in our DFT code relaxed, mostly from a learned potential's proposal. Each element's binding energies are tied to one measured line, so the functionals' agreement on their size shows little, and it's their changes between members that test them. The runs have a frozen core, and on our test molecules r²SCAN's 2p shifts of Al, Si, P and S were on average 6 to 7% larger than all-electron PySCF's, by up to 0.6 eV, and some metals' were off by as large a share or more. A small shift whose initial- and final-state parts nearly cancel can be off by a larger one. A member with unlike atoms of an element gives the sort that its note names. Unless the quantity names an element, that atom can be of another element from one member to the next, as the one that binds comes first. Outside metals each face has its own zero, its vacuum level, so a change of binding energy between faces includes that of their potentials, and spectra wouldn't show it as it stands. Members can differ in their site and coverage, and their own records have the known errors."], "members": [{"member": "0", "note": "2p3/2 of Al in C2H6Al, bonded to 2 C, and to 4 W of the surface; its sort is unchecked against measurements", "r²SCAN": 72.17, "RPBE": 72.25, "PBEsol": 72.26}, {"member": "1", "note": "2p3/2 of Al in CH3Al, bonded to C, and to 4 W of the surface; its sort is unchecked against measurements", "r²SCAN": 71.81, "RPBE": 71.91, "PBEsol": 71.98}, {"member": "2", "note": "2p3/2 of Al, bonded to 4 W of the surface; its sort is unchecked against measurements", "r²SCAN": 71.58, "RPBE": 71.7, "PBEsol": 71.83}], "agreement": {"margin": 0.1, "all methods": {"on_each_member's_sign": {"agree": 3, "disagree": 0}, "on_each_pair's_order": {"agree": 3, "disagree": 0}}, "RPBE against r²SCAN": {"on_each_member's_sign": {"agree": 3, "disagree": 0}, "on_each_pair's_order": {"agree": 3, "disagree": 0}, "mean_difference": 0.1, "mean_absolute_difference_as_percent_of_the_mean_size": 0.1, "mean_absolute_difference_in_changes_between_members_as_percent_of_their_mean_size": 6.8}, "PBEsol against r²SCAN": {"on_each_member's_sign": {"agree": 3, "disagree": 0}, "on_each_pair's_order": {"agree": 3, "disagree": 0}, "mean_difference": 0.17, "mean_absolute_difference_as_percent_of_the_mean_size": 0.2, "mean_absolute_difference_in_changes_between_members_as_percent_of_their_mean_size": 27.1}}}, {"quantity": "C 1s binding energy from the Fermi level, in eV", "methods_and_checks": ["Plane-wave PAW DFT in VASP 6.6.1, as the difference of total energies with and without a core hole, corrected on a surface for the hole's periodic images. Each functional takes the same structure, which r²SCAN+rVV10 in our DFT code relaxed, mostly from a learned potential's proposal. Each element's binding energies are tied to one measured line, so the functionals' agreement on their size shows little, and it's their changes between members that test them. The runs have a frozen core, and on our test molecules r²SCAN's 2p shifts of Al, Si, P and S were on average 6 to 7% larger than all-electron PySCF's, by up to 0.6 eV, and some metals' were off by as large a share or more. A small shift whose initial- and final-state parts nearly cancel can be off by a larger one. A member with unlike atoms of an element gives the sort that its note names. Unless the quantity names an element, that atom can be of another element from one member to the next, as the one that binds comes first. Outside metals each face has its own zero, its vacuum level, so a change of binding energy between faces includes that of their potentials, and spectra wouldn't show it as it stands. Members can differ in their site and coverage, and their own records have the known errors."], "members": [{"member": "0", "note": "1s of C in CH3, bonded to 3 H, and to 3 W of the surface; its sort is unchecked against measurements", "r²SCAN": 284.51, "RPBE": 284.58, "PBEsol": 284.63}, {"member": "1", "note": "1s of C in CH3, bonded to 3 H, and to 3 W of the surface; its sort is unchecked against measurements", "r²SCAN": 284.44, "RPBE": 284.51, "PBEsol": 284.56}, {"member": "2", "note": "1s of C in CH3, bonded to 3 H, and to 3 W of the surface; its sort is unchecked against measurements", "r²SCAN": 284.43, "RPBE": 284.48, "PBEsol": 284.53}], "agreement": {"margin": 0.1, "all methods": {"on_each_member's_sign": {"agree": 3, "disagree": 0}, "on_each_pair's_order": {"agree": 0, "disagree": 0, "too_close_to_tell": 3}}, "RPBE against r²SCAN": {"on_each_member's_sign": {"agree": 3, "disagree": 0}, "on_each_pair's_order": {"agree": 0, "disagree": 0, "too_close_to_tell": 3}, "mean_difference": 0.0633, "mean_absolute_difference_as_percent_of_the_mean_size": 0.0, "mean_absolute_difference_in_changes_between_members_as_percent_of_their_mean_size": null}, "PBEsol against r²SCAN": {"on_each_member's_sign": {"agree": 3, "disagree": 0}, "on_each_pair's_order": {"agree": 0, "disagree": 0, "too_close_to_tell": 3}, "mean_difference": 0.113, "mean_absolute_difference_as_percent_of_the_mean_size": 0.0, "mean_absolute_difference_in_changes_between_members_as_percent_of_their_mean_size": null}}}, {"quantity": "shift from the substrate's own line, of a surface atom that the species has changed, in eV", "methods_and_checks": ["Plane-wave PAW DFT in VASP 6.6.1, as the difference of total energies with and without a core hole, corrected on a surface for the hole's periodic images. Each functional takes the same structure, which r²SCAN+rVV10 in our DFT code relaxed, mostly from a learned potential's proposal. Each element's binding energies are tied to one measured line, so the functionals' agreement on their size shows little, and it's their changes between members that test them. The runs have a frozen core, and on our test molecules r²SCAN's 2p shifts of Al, Si, P and S were on average 6 to 7% larger than all-electron PySCF's, by up to 0.6 eV, and some metals' were off by as large a share or more. A small shift whose initial- and final-state parts nearly cancel can be off by a larger one. A member with unlike atoms of an element gives the sort that its note names. Unless the quantity names an element, that atom can be of another element from one member to the next, as the one that binds comes first. Outside metals each face has its own zero, its vacuum level, so a change of binding energy between faces includes that of their potentials, and spectra wouldn't show it as it stands. Members can differ in their site and coverage, and their own records have the known errors."], "members": [{"member": "0", "note": "4f7/2 of surface W bonded to 10 W, and to C of the species; its sort is unchecked against measurements", "r²SCAN": -0.19, "RPBE": -0.18, "PBEsol": -0.17}, {"member": "1", "note": "4f7/2 of surface W bonded to 10 W, and to C of the species; its sort is unchecked against measurements", "r²SCAN": -0.21, "RPBE": -0.2, "PBEsol": -0.19}, {"member": "2", "note": "4f7/2 of surface W bonded to 10 W, and to C of the species; its sort is unchecked against measurements", "r²SCAN": -0.2, "RPBE": -0.2, "PBEsol": -0.19}], "agreement": {"margin": 0.1, "all methods": {"on_each_member's_sign": {"agree": 3, "disagree": 0}, "on_each_pair's_order": {"agree": 0, "disagree": 0, "too_close_to_tell": 3}}, "RPBE against r²SCAN": {"on_each_member's_sign": {"agree": 3, "disagree": 0}, "on_each_pair's_order": {"agree": 0, "disagree": 0, "too_close_to_tell": 3}, "mean_difference": 0.00667, "mean_absolute_difference_as_percent_of_the_mean_size": 3.3, "mean_absolute_difference_in_changes_between_members_as_percent_of_their_mean_size": null}, "PBEsol against r²SCAN": {"on_each_member's_sign": {"agree": 3, "disagree": 0}, "on_each_pair's_order": {"agree": 0, "disagree": 0, "too_close_to_tell": 3}, "mean_difference": 0.0167, "mean_absolute_difference_as_percent_of_the_mean_size": 8.3, "mean_absolute_difference_in_changes_between_members_as_percent_of_their_mean_size": null}}}]}